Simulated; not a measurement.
{"formula": "Sr5Ca2Zn", "space_group": "Pbam", "property": "magnetic moments under pressure", "method": {"name": "r²SCAN, from cells of slightly less and more volume with the shape and atoms relaxed, at 0 K", "program": "dft", "known_error": "In our tests of r²SCAN on three strongly magnetic metals, the net moment's fall with pressure was within 12% of the measured one in two of them, but three times too small in YFe₂, and in 29 crystals whose d ln m/d ln V was 1 or more, another meta-GGA found no magnetic order in half, and typically differed by a factor of two in the rest."}, "caution": "Some of these results are doubtful; see the notes after them.", "values": {"log_moment_slope_with_log_volume": -0.2, "hydrostatic_bulk_modulus_GPa": 14.5}, "structure": {"cell": {"a": 9.783, "b": 18.616, "c": 4.071}, "sites": [["Sr", "2a", 0, 0, 0], ["Sr", "4g", 0.0072, 0.2253, 0], ["Sr", "4h", 0.1926, 0.3968, 0.5], ["Ca", "4h", 0.1838, 0.6014, 0.5], ["Zn", "2c", 0, 0.5, 0]], "relaxed_in": "r²SCAN", "starting_structure": "a calculated one from the Alexandria database"}, "ground_state": {"method": "r²SCAN", "program": "dft", "energy_above_hull_meV_per_atom": 56, "magnetic_order": "antiferromagnetic"}, "notes_on_the_results": {"notes": ["With 2% less and more volume (steps of 0.02 in ln V), and the shape and atoms relaxed, in the same magnetic order, the pressure changes by +0.30 and −0.28 GPa, which is a bulk modulus of 14.5 GPa. Each 1% of volume changes a by 0.36%, b by 0.35% and c by 0.29%.", "The integral of the spin density's size, which is 0.31 μB per atom, changes by +0.46% when squeezed and by −0.33% when stretched, so d ln m/d ln V is −0.20.", "Its elastic constants didn't settle whether the structure is mechanically stable, and these results are for it with its symmetry kept.", "The remaining notes are on the crystal's structure and ground state.", "Only some starts reach its moments, and DFT often gives such a metal moments that the real one lacks, so this one's may not be real."]}, "run_times": {"this_property": ["r²SCAN relaxation in a fixed cell, 8 runs (16 atoms, 128 k-points, spin-polarised): from 5.5 min (2 steps) to 18 min (4 steps) on 16 vCPUs (Intel Xeon), summing to 77 min."]}}